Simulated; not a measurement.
{"formula": "Lu3Mg2VS8", "space_group": "R-3m", "property": "relaxed structure and formation energy", "method": {"name": "r²SCAN", "program": "dft", "known_error": "On compounds other than oxides and halides in our tests, it missed measured formation enthalpies by 0.06 eV per atom and volumes by 1.6% on average. Its competing phases and elements may have used any of our builds. Put on one zero, their energies agreed within 0.13 meV per atom in nine of ten, but about one magnetic run in fifty ended in another state."}, "notes": ["A learned potential took the relaxation's first steps, and DFT finished it. No distortion of lower symmetry was looked for, except any that an order of spins or orbitals brings, so the crystal may be unstable against one.", "The hull is built from a list of measured and predicted phases of these elements, in the same method. Most of those were relaxed by a learned potential and then loosely by DFT, which in a few left the potential's cell as it was.", "In our tests the cohesive energies of 22 transition metals missed by 0.4 eV per atom on average, and a compound carries its elements' errors in proportion.", "A label such as S1 counts that element's sites, in the structure's order.", "Our list of phases has no other structure of this formula, so none was compared.", "The relaxed crystal is itself among the listed phases, one from the Materials Project.", "Its gap is called direct or indirect in the zone of the magnetic cell, which is twice as large as the crystal's primitive cell and folds its bands.", "r²SCAN can choose the wrong magnetic order, or give one to a crystal that really has none."], "caution": "Some of these results are doubtful; see the notes after them.", "values": {"formation_energy_eV_per_atom": -1.917, "energy_above_hull_meV_per_atom": 39, "cohesive_energy_eV_per_atom": 5.11, "band_gap_eV": 0.68, "gap_is_direct": false, "least_direct_gap_eV": 0.75, "density_g_per_cm3": 4.67, "volume_Å3_per_atom": 22.38, "magnetic_order": "antiferromagnetic", "kind_of_order_is_decided_in_this_method": true, "net_moment_μB_per_formula_unit": 0.0, "dimensions_of_bonding": 3, "is_polar": false, "nearest_neighbours_Å": {"Mg–S": 2.42, "V–S": 2.52, "Lu–S": 2.64}, "neighbours": {"Lu": "6 S (2 at 2.64 and 4 at 2.67 Å) [LuS₆ octahedron, angles 83 to 97°]", "Mg": "4 S (1 at 2.42 and 3 at 2.48 Å) [MgS₄ tetrahedron]", "V": "6 S at 2.52 Å [VS₆ octahedron]", "S1": "1 Mg at 2.42 Å and 3 Lu at 2.64 Å", "S2": "1 Mg at 2.48 Å, 1 V at 2.52 Å and 2 Lu at 2.67 Å"}, "shortest_distances_of_other_pairs_Å": {"Lu–V": 3.8, "Lu–Lu": 3.83}, "lowest_mixture_of_other_formulas": [{"formula": "Lu2MgS4", "space_group": "Fd-3m", "share_of_atoms": 0.75, "formation_energy_eV_per_atom": -2.153, "structure_is_from": "the Materials Project"}, {"formula": "V5S8", "space_group": "C2/m", "share_of_atoms": 0.116, "formation_energy_eV_per_atom": -1.2, "structure_is_from": "the Materials Project"}, {"formula": "MgS", "space_group": "Fm-3m", "share_of_atoms": 0.071, "formation_energy_eV_per_atom": -1.677, "structure_is_from": "the Materials Project"}, {"formula": "V3S4", "space_group": "C2/m", "share_of_atoms": 0.062, "formation_energy_eV_per_atom": -1.304, "structure_is_from": "the Materials Project"}], "energy_above_that_mixture_meV_per_atom": 39}, "structure": {"cell": {"a": 7.657, "c": 18.511}, "sites": [["Lu", "9d", 0.5, 0, 0.5], ["Mg", "6c", 0, 0, 0.375], ["V", "3a", 0, 0, 0], ["S", "6c", 0, 0, 0.2444], ["S", "18h", 0.1539, 0.8461, 0.0797]], "relaxed_in": "r²SCAN", "before_relaxation": {"source": "a calculated one from the Alexandria database", "space_group": "R-3m", "cell": {"a": 7.689, "c": 18.5}, "sites": [["Lu", "9d", 0.5, 0, 0.5], ["Mg", "6c", 0, 0, 0.3753], ["V", "3a", 0, 0, 0], ["S", "6c", 0, 0, 0.2442], ["S", "18h", 0.1533, 0.8467, 0.0793]]}}, "notes_on_the_results": {"notes": ["Through its 6 S, Lu shares edges with 4 Lu and 2 V, and corners with 6 Mg. Through its 4 S, Mg shares corners with 9 Lu and 3 V. Through its 6 S, V shares edges with 6 Lu, and corners with 6 Mg.", "The formation energy is relative to hcp Lu (ferromagnetic in r²SCAN, unlike the real metal; the moments lower that metal by about 25 meV per Lu atom), hcp Mg, bcc V and orthorhombic S₈.", "In its magnetic order, a distortion strains the crystal by up to 0.3% and shifts atoms by up to 0.02 Å, which is averaged out in the structure that is given. Before that averaging, V has 6 S (4 at 2.51 and 2 at 2.54 Å).", "Without a U, the gap in r²SCAN of a compound with moments on an open d shell can be several times too narrow."]}, "run_times": {"relaxation_and_ground_state": ["The learned potential PET-OMat, first guess at the structure, which DFT may not use (14 atoms): 9 s on 4 vCPUs (AMD EPYC).", "r²SCAN single point, 4 runs (14 atoms, spin-polarised): from 23 s (50 k-points, light settings) to 39 s (128 k-points, light settings) on 4 vCPUs (Intel Xeon), summing to 2.2 min.", "r²SCAN single point, 2 runs (spin-polarised): 22 s (28 atoms, 64 k-points, light settings) and 35 s (14 atoms, 7×7×7 k-mesh) on 16 vCPUs (Intel Xeon).", "r²SCAN relaxation (14 atoms, 5×5×5 k-mesh, spin-polarised, 6 steps): 1.7 min on 16 vCPUs (Intel Xeon).", "r²SCAN single point, 3 runs (14 atoms, light settings): from 10 s (5×5×5 k-mesh) to 35 s (50 k-points, spin-polarised) on 4 vCPUs (Intel Xeon), summing to 64 s.", "r²SCAN single point, 7 runs (spin-polarised): from 16 s (14 atoms, 5×5×5 k-mesh) to 38 s (28 atoms, 64 k-points, light settings) on 16 vCPUs (Intel Xeon), summing to 3.7 min.", "r²SCAN relaxation, 3 runs (spin-polarised): from 41 s (14 atoms, 72 k-points, 6 steps) to 71 s (28 atoms, 36 k-points, 4 steps) on 16 vCPUs (Intel Xeon), summing to 2.8 min.", "r²SCAN single point with band energies, 2 runs (28 atoms, 64 k-points, spin-polarised): 64 s (bands at 25 k-points) and 92 s (bands at 96 k-points) on 16 vCPUs (Intel Xeon).", "Together these used 3.3 vCPU-hours."]}}